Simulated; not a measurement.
{"formula": "NbNiGa", "space_group": "P-6m2", "property": "relaxed structure and formation energy", "method": {"name": "r²SCAN", "program": "dft", "known_error": "On magnetic metals in our tests, it missed measured formation enthalpies by 0.08 eV per atom and volumes by 2% on average. Its competing phases and elements may have used any of our builds. Put on one zero, their energies agreed within 0.13 meV per atom in nine of ten, but about one magnetic run in fifty ended in another state."}, "notes": ["A learned potential took the relaxation's first steps, and DFT finished it. No distortion of lower symmetry was looked for, except any that an order of spins or orbitals brings, so the crystal may be unstable against one.", "The hull is built from a list of measured and predicted phases of these elements, in the same method. Most of those were relaxed by a learned potential and then loosely by DFT, which in a few left the potential's cell as it was.", "In our tests the cohesive energies of 22 transition metals missed by 0.4 eV per atom on average, and a compound carries its elements' errors in proportion.", "The states at the Fermi level are averaged over about 0.1 eV.", "The formation energy is relative to bcc Nb, ferromagnetic fcc Ni and α-Ga."], "caution": "Some of these results are doubtful; see the notes after them.", "structure": {"cell": {"a": 4.153, "c": 2.86}, "sites": [["Nb", "1a", 0, 0, 0], ["Ni", "1d", "1/3", "2/3", 0.5], ["Ga", "1f", "2/3", "1/3", 0.5]], "relaxed_in": "r²SCAN", "before_relaxation": {"source": "a calculated one from the Alexandria database", "space_group": "P-6m2", "cell": {"a": 4.184, "c": 2.894}, "sites": [["Nb", "1a", 0, 0, 0], ["Ni", "1d", "1/3", "2/3", 0.5], ["Ga", "1f", "2/3", "1/3", 0.5]]}}, "values": {"formation_energy_eV_per_atom": -0.354, "energy_above_hull_meV_per_atom": 83, "cohesive_energy_eV_per_atom": 5.0, "band_gap_eV": 0.0, "states_at_fermi_level_per_eV_per_atom": 0.51, "unenhanced_sommerfeld_coefficient_mJ_per_K2_per_mol_of_atoms": 1.2, "density_g_per_cm3": 8.6, "volume_Å3_per_atom": 14.24, "magnetic_order": "antiferromagnetic", "kind_of_order_is_decided_in_this_method": false, "net_moment_μB_per_formula_unit": 0.0, "dimensions_of_bonding": 3, "is_polar": false, "nearest_neighbours_Å": {"Ni–Ga": 2.4, "Nb–Ni": 2.79}, "neighbours": {"Nb": "6 Ni at 2.79 Å, 6 Ga at 2.79 Å and 2 Nb at 2.86 Å", "Ni": "3 Ga at 2.40 Å, 6 Nb at 2.79 Å and 2 Ni at 2.86 Å", "Ga": "3 Ni at 2.40 Å, 6 Nb at 2.79 Å and 2 Ga at 2.86 Å"}, "lowest_mixture_of_other_formulas": [{"formula": "Ni2NbGa", "space_group": "P6_3/mmc", "share_of_atoms": 0.593, "formation_energy_eV_per_atom": -0.4, "structure_is_from": "Alexandria"}, {"formula": "Nb2NiGa3", "space_group": "P6_3/mmc", "share_of_atoms": 0.222, "formation_energy_eV_per_atom": -0.478, "structure_is_from": "Alexandria"}, {"formula": "Nb3Ga2", "space_group": "P4/mbm", "share_of_atoms": 0.185, "formation_energy_eV_per_atom": -0.449, "structure_is_from": "the Materials Project"}], "energy_above_that_mixture_meV_per_atom": 72}, "notes_on_the_results": {"notes": ["The crystal lies 83 meV per atom above another structure of this formula, one from Alexandria in space group F-43m. That structure has a formation energy of −0.438 eV per atom and 15.5 Å³ per atom, and is listed with 3 atoms in its primitive cell. On its own mesh of k-points, that structure's gap is 0.5 eV in r²SCAN (a full calculation, which looks between those k-points, may find it up to 1 eV narrower, or closed).", "The magnetic order is undecided, since the lowest states are too close to rank with confidence. DFT often gives a metal weak moments that the real one lacks, so this one's may not be real."]}, "run_times": {"relaxation_and_ground_state": ["The learned potential PET-OMat, first guess at the structure, which DFT may not use (3 atoms): 10 s on 4 vCPUs (AMD EPYC).", "r²SCAN single point, 7 runs: from 7 s (3 atoms, 972 k-points, light settings) to 36 s (6 atoms, 600 k-points, spin-polarised, light settings) on 4 vCPUs (Intel Xeon), summing to 2.0 min.", "r²SCAN single point (6 atoms, 2,944 k-points, spin-polarised): 43 s on 16 vCPUs (Intel Xeon).", "r²SCAN relaxation (3 atoms, 1,053 k-points, spin-polarised, 5 steps): 24 s on 4 vCPUs (Intel Xeon).", "r²SCAN relaxation, 2 runs (spin-polarised): 25 s (3 atoms, 5,888 k-points, 5 steps) and 35 s (6 atoms, 2,944 k-points, 4 steps) on 16 vCPUs (Intel Xeon).", "r²SCAN single point with band energies (6 atoms, 2,944 k-points, bands at 438 k-points, spin-polarised): 34 s on 16 vCPUs (Intel Xeon).", "Together these used 47 vCPU-minutes."]}}